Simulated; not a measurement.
{"formula": "In2Cr2TiS6", "space_group": "C2/m", "property": "refractive index and optical absorption", "method": {"name": "r²SCAN by independent particles, moved to HSE06's gap, without excitons, local fields, phonons or spin–orbit coupling", "program": "dft", "known_error": "We have no test on magnets, and in our tests on 54 other crystals with direct gaps over 1.2 eV, it missed the refractive index measured below the gap by 3% on average."}, "notes": ["Spin–orbit coupling, which is left out, may change the gap and this spectrum.", "HSE06 can open a false gap in a magnetic chalcogenide, pnictide or intermetallic compound of V, Cr, Fe, Co or Ni that is really a metal, or make a real gap far too wide: in one of our tests three times the measured one.", "The onsets share the error of HSE06's gap. In our tests on 44 magnetic insulators of 3d metals, HSE06 missed the measured gap, mostly an edge of absorption, by 0.7 eV on average, and was usually too wide.", "The remaining notes are on the crystal's structure and ground state.", "r²SCAN can choose the wrong magnetic order, or give one to a crystal that really has none."], "caution": "Some of these results are doubtful; see the notes after them.", "structure": {"cell": {"a": 6.035, "b": 10.507, "c": 7.619, "beta": 105.29}, "sites": [["In", "4g", 0, 0.1633, 0], ["Cr", "4h", 0, 0.3316, 0.5], ["Ti", "2c", 0, 0, 0.5], ["S", "4i", 0.2766, 0, 0.3168], ["S", "8j", 0.2289, 0.1674, 0.6846]], "relaxed_in": "r²SCAN", "starting_structure": "a calculated one from the Alexandria database"}, "values": {"refractive_index_at_long_wavelengths": 3.47, "electronic_permittivity": 12.0, "refractive_index_at_589_nm": 4.27, "refractive_index_at_589_nm_by_polarisation": {"at 23° from c": 3.95, "at 20° from b": 4.34, "at 3° from a": 4.52}, "birefringence_at_long_wavelengths": 0.184, "birefringence_at_589_nm": 0.577, "abbe_number": null, "onset_of_direct_absorption_at_1_per_μm_eV": 1.08, "onset_above_band_gap_eV": 0.28, "onset_of_direct_absorption_at_10_per_μm_eV": 1.7, "direct_absorption_at_589_nm_per_μm": 31, "efficiency_of_an_ideal_solar_cell_0.5_μm_thick_by_direct_absorption_percent": 21.4}, "ground_state": {"method": "r²SCAN", "program": "dft", "energy_above_hull_meV_per_atom": 58, "magnetic_order": "antiferromagnetic", "kind_of_order_is_decided_in_this_method": false}, "notes_on_the_results": {"notes": ["Every transition is moved up by 0.47 eV, which makes the least direct gap 0.89 eV, as in HSE06. The band gap in HSE06 is 0.80 eV, and without phonons nothing is absorbed between the two.", "The transition across r²SCAN's least direct gap is forbidden or nearly so: its Kane energy 2|p|²/m is under 0.01 eV. The first transition at that point whose mean Kane energy is 1 eV or more lies 1.39 eV higher.", "Some polarisation reaches 1 per μm at 1.03 eV, and at 1.28 eV all of them do, a spread of 0.25 eV. The first polarisation lies at 40° from c and the last at 26° from a, 64° apart.", "Up to 8 eV, the mean ε₂, smoothed, has peaks of 12 at 2.2 eV and 12 at 3.7 eV.", "Light of 589 nm lies above the direct gap, so the index there is the real part of a complex one, which we haven't tested and which can change fast with the wavelength. The mean index doesn't rise from 656 nm to 486, where it is 4.32 and 3.60, so it has no Abbe number.", "Sunlight (AM1.5G) offers 54.5 mA/cm² above the band gap of 0.80 eV, of which a film 500 nm thick on a mirror, with no reflection at its front, absorbs 45.4 by direct transitions. With only the radiative loss of a perfect absorber with that gap, a film's efficiency would be 21.4%. That is as uncertain as the absorption near the edge.", "The shift exceeds the gap that it corrects, so the strength of the absorption near the edge is uncertain. Where that absorption is strong, the index is uncertain too, even at long wavelengths. In a magnet one shift for all transitions is crude, and those within an ion's own shell, which colour many such crystals, are missing. Its magnetic order, with its orbitals, has less symmetry than the given structure, and so adds to any difference between polarisations. Domains, or warmth, would average that part out.", "The remaining notes are on the crystal's structure and ground state.", "In its magnetic order, a distortion strains the crystal by up to 0.2% and shifts atoms by up to 0.01 Å, which is averaged out in the structure that is given.", "Without a U, the gap in r²SCAN of a compound with moments on an open d shell can be several times too narrow."]}, "run_times": {"this_property": ["HSE06 single point with band energies (22 atoms, 18 k-points, bands at 7 k-points, spin-polarised): 90 s on 16 vCPUs (AMD EPYC).", "PBEsol+U single point (22 atoms, 8 k-points, spin-polarised): 18 s on 4 vCPUs (AMD EPYC).", "HSE06 single point (22 atoms, 18 k-points, spin-polarised): 8.3 min on 16 vCPUs (AMD EPYC).", "r²SCAN single point with independent-particle optics, 2 runs (22 atoms, 96 k-points, spin-polarised): 94 s (1 k-point for the optics, 57 empty bands) and 41 min (119 empty bands) on 16 vCPUs (AMD EPYC).", "Together these used 14 vCPU-hours."]}}